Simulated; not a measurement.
{"formula": "C16H20Cl2FeMnN6O2", "space_group": "P-1", "property": "surface energy and band edges", "of": {"face": "(0 1 -2)", "termination": "HN, with half a plane of H at 0.45 Å, CH at 0.55 Å and C3H at 1.00 Å beneath it as cut"}, "method": {"name": "r²SCAN+rVV10 on a slab, with HSE06 for the band edges that are marked so", "program": "dft", "known_error": "Magnets with a gap are untested, and on ten faces of other crystals ionisation energies were on average 0.8 eV too low in r²SCAN and 0.4 eV off in HSE06, and up to 1.7 and 1.1 too low."}, "notes": ["The slab was started in the crystal's magnetic order, and no other was tried at the face.", "The band edges are the crystal's own, and leave out the face's states in the gap.", "Layers, chains or molecules can stay where the learned potential left them, with forces under the limit, so the outer atoms' moves are unsure.", "The moments are sizes, for each element's outermost atoms, however deep those lie. Each is within a sphere whose radius is about 0.4 of its atom's shortest bond, so a change in that bond at the face changes the value by that alone.", "The cut isn't flat, but goes round some atoms.", "The cut breaks 2.1 Mn–N (2.24 Å) bonds per nm², for the two new faces together.", "The slab's atoms weren't shaken in DFT, so any distortion that orders the orbitals at the face may have been missed. In our tests with a U on six faces whose ions have a choice of orbitals, shaking lowered two surface energies, by 12 and 23%.", "The slab is bare and stoichiometric. A learned potential (PET-OMat) chose its cut and starting positions, from which r²SCAN+rVV10 relaxed it, with its middle held. A reconstruction may have been missed.", "The remaining notes are on the crystal's structure and ground state.", "Without a U, the gap in r²SCAN+rVV10 of a compound with moments on an open d shell can be several times too narrow.", "r²SCAN+rVV10 can choose the wrong magnetic order, or give one to a crystal that really has none."], "caution": "Some of these results are doubtful; see the notes after them.", "structure": {"cell": {"a": 5.793, "b": 6.982, "c": 12.224, "alpha": 98.88, "beta": 101.3, "gamma": 103.2}, "sites": [["Mn", "1a", 0, 0, 0], ["Fe", "1f", 0.5, 0, 0.5], ["C", "2i", 0.023, 0.3718, 0.8701], ["C", "2i", 0.2726, 0.1827, 0.478], ["C", "2i", 0.3069, 0.707, 0.4783], ["C", "2i", 0.3445, 0.7952, 0.1594], ["C", "2i", 0.3505, 0.133, 0.3764], ["C", "2i", 0.389, 0.8001, 0.5966], ["C", "2i", 0.4748, 0.3642, 0.6871], ["C", "2i", 0.4837, 0.2808, 0.5682], ["O", "2i", 0.1202, 0.8695, 0.8493], ["N", "2i", 0.0966, 0.5529, 0.2088], ["N", "2i", 0.1226, 0.7792, 0.0971], ["N", "2i", 0.331, 0.6622, 0.2264], ["H", "2i", 0.0127, 0.7343, 0.8148], ["H", "2i", 0.0862, 0.1488, 0.4864], ["H", "2i", 0.1198, 0.6409, 0.4307], ["H", "2i", 0.2173, 0.429, 0.9064], ["H", "2i", 0.2318, 0.0574, 0.294], ["H", "2i", 0.2773, 0.8411, 0.8787], ["H", "2i", 0.2743, 0.8177, 0.6555], ["H", "2i", 0.3026, 0.2895, 0.7044], ["H", "2i", 0.5127, 0.8988, 0.1581], ["H", "2i", 0.5107, 0.4747, 0.2999], ["Cl", "2i", 0.4061, 0.2456, 0.076]], "relaxed_in": "r²SCAN+rVV10", "starting_structure": "a measured one from the Crystallography Open Database", "slab": {"atoms": 240, "thickness_A": 24.7, "surface_cell": {"a": 5.79, "b": 16.14, "gamma": 90.7}}}, "values": {"surface_energy_J_per_m2": 0.24, "ionisation_energy_eV": 5.44, "electron_affinity_eV": 2.76, "ionisation_energy_hse06_eV": 6.6, "electron_affinity_hse06_eV": 1.9, "gap_at_face_eV": 2.55, "filled_surface_states_above_valence_top_eV": 0.14, "tensile_surface_stress_averaged_over_directions_N_per_m": 0.1, "outer_atoms_move_out_from_slab_middle_A": {"N": 0.16, "H": 0.07}, "moment_within_spheres_of_topmost_atoms_μB": {"Mn": 4.16}, "their_moment_within_spheres_in_the_crystal_μB": {"Mn": 4.27}}, "ground_state": {"method": "r²SCAN+rVV10", "program": "dft", "energy_above_hull_meV_per_atom": 219, "magnetic_order": "ferromagnetic", "kind_of_order_is_decided_in_this_method": false}, "notes_on_the_results": {"notes": ["The band edges in HSE06 rest on its gap for the crystal, of 4.69 eV. If this gap lies between the filled and the empty d levels of Fe, HSE06 may overstate it, since in pyrite it sets such levels over 1 eV farther apart than GW does (Zhang and Jiang, 2021, Front. Chem. 9, 747972).", "The remaining notes are on the crystal's structure and ground state.", "Its volume ends 6% smaller than in the measured structure from which it began. The calculation leaves out thermal and zero-point expansion.", "The magnetic order is undecided, since the lowest states are too close to rank with confidence."]}, "run_times": {"this_property": ["The learned potential PET-OMat, first guess at the structure, which DFT may not use (48 atoms): 24 s on 4 vCPUs (AMD EPYC).", "The learned potential PET-OMat, screening and relaxations of candidate slabs, 6 runs: from 11 s (at most 96 atoms) to 11 min (at most 200 atoms, 8 faces) on 16 vCPUs (AMD EPYC), summing to 42 min.", "r²SCAN+rVV10 relaxation in a fixed cell, 6 runs (spin-polarised, cell with vacuum): from 80 s (96 atoms, 6 k-points, 8 steps) to 6.1 min (240 atoms, 3 k-points, 12 steps) on 16 vCPUs (Intel Xeon), summing to 17 min.", "r²SCAN+rVV10 single point, 12 runs (spin-polarised): from 13 s (48 atoms, 32 k-points) to 9.2 min (240 atoms, 8 k-points, cell with vacuum) on 16 vCPUs (Intel Xeon), summing to 19 min.", "r²SCAN+rVV10 single point with band energies, 4 runs (spin-polarised): from 21 s (48 atoms, 24 k-points, bands at 1 k-point) to 8.9 min (240 atoms, 8 k-points, bands at 22 k-points, cell with vacuum) on 16 vCPUs (Intel Xeon), summing to 15 min.", "HSE06 single point with band energies (48 atoms, 24 k-points, bands at 2 k-points, spin-polarised): 52 s on 32 vCPUs (Intel Xeon).", "HSE06 single point, 3 runs (spin-polarised, cell with vacuum): from 2.1 min (96 atoms, 3 k-points) to 8.4 min (144 atoms, 3 k-points) on 16 vCPUs (Intel Xeon), summing to 13 min.", "Together these used 29 vCPU-hours.", "These runs were for 3 cuts of its faces together."]}}